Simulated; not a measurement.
{"formula": "CaCoRuO6", "space_group": "P312", "property": "infrared spectrum", "method": {"name": "PBEsol+U (U = 3.32 eV on Co and 3.5 eV on Ru), from the harmonic vibrations at Γ and the Born charges", "program": "dft", "known_error": "In our tests of r²SCAN on 200 measured infrared and Raman lines of 41 crystals, half of the frequencies were within 1.6% and nine in ten within 7%, soft ones worst, but no intensity was compared with a measurement; none of those tests was on a magnet or was in PBEsol+U."}, "notes": ["By symmetry, the optical modes are 3A1, seen in Raman spectra alone; 5A2, seen in infrared spectra alone; and 8E, seen in both Raman and infrared spectra.", "Only a few kinds of bond are examined in naming a mode's motion, so it may also stretch others.", "The magnetic order has less symmetry than the atoms, and the modes are averaged over its domains, so any splitting that it causes is left out.", "The lines are at their harmonic, transverse frequencies. Stability away from Γ wasn't calculated. Intensities are areas, averaged over directions and for a mole of the formula as it's written. A relative one has the largest as 100, and is null where symmetry forbids the line. Brackets give the direction of the field that is absorbed. Only the main shares of the kinetic energy are given.", "The remaining notes are on the crystal's structure and ground state.", "r²SCAN+U can choose the wrong magnetic order, or give one to a crystal that really has none."], "caution": "The crystal's structure or ground state is in some doubt; see the notes after the results.", "structure": {"cell": {"a": 4.986, "c": 4.964}, "sites": [["Ca", "1a", 0, 0, 0], ["Co", "1d", "1/3", "2/3", 0.5], ["Ru", "1f", "2/3", "1/3", 0.5], ["O", "6l", 0.003, 0.3816, 0.7089]], "relaxed_in": "r²SCAN+U (U = 2.3 eV on Co)", "starting_structure": "a calculated one from the Alexandria database"}, "values": {"infrared_active_lines": 13, "strongest_line_cm-1": null}, "ground_state": {"method": "r²SCAN+U", "program": "dft", "energy_above_hull_meV_per_atom": 72, "magnetic_order": "antiferromagnetic"}, "notes_on_the_results": {"notes": ["In r²SCAN+U the gap is under 0.3 eV, so the crystal was relaxed again in PBEsol+U, with a U of 3.32 eV on Co and 3.5 eV on Ru. These results are for that crystal, and the structure that is given is the one from which it began. The new cell is 1.1% smaller, and its gap on the k-mesh is 0.23 eV. In PBEsol+U the gap is only 0.23 eV, under the 0.3 eV that we ask of an infrared spectrum. So the spectrum's numbers are only as calculated, and none but the number of lines counts as a value.", "The Born charges, as means over directions and each element's atoms, are 2.94 for Ca, 1.06 for Co, 5.24 for Ru and −1.54 for O. A line's dipole needn't follow from the mean Born charges, since their principal values run from 2.54 to 3.76 for Ca and from −3.11 to −0.51 for O.", "The remaining notes are on the crystal's structure and ground state.", "The crystal has moments on Ru, which has no U, and in our tests on such compounds so narrow a gap in r²SCAN+U was typically a seventh of HSE06's.", "The ground state leaves out spin–orbit coupling, which is strong on Ru, and can change or remove the moments, and with them the order and any gap."]}, "run_times": {"this_property": ["PBEsol+U single point, 12 runs (18 atoms, spin-polarised): from 8 s (30 k-points, light settings) to 21 s (45 k-points) on 4 vCPUs (AMD EPYC), summing to 2.6 min.", "PBEsol+U single point, 2 runs (18 atoms, spin-polarised): 16 s (196 k-points) and 19 s (240 k-points) on 16 vCPUs (AMD EPYC).", "PBEsol+U search for the lowest filling of the orbitals, 2 runs (18 atoms, 12 k-points, spin-polarised, light settings): 7 s to 2.2 min each on 4 vCPUs (AMD EPYC).", "PBEsol+U relaxation (18 atoms, 96 k-points, spin-polarised, 6 steps): 23 s on 16 vCPUs (AMD EPYC).", "PBEsol+U single point with band energies, 3 runs (18 atoms, 196 k-points, spin-polarised): from 20 s (bands at 46 k-points) to 38 s (bands at 186 k-points) on 16 vCPUs (AMD EPYC), summing to 81 s.", "PBEsol+U DFPT Γ-point phonons, permittivity and Born charges with their ground state (18 atoms, 196 k-points, further k-points of its own for the field's response, spin-polarised): 5.3 min on 16 vCPUs (AMD EPYC).", "Together these used 2.4 vCPU-hours."]}}